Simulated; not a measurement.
{"formula": "Dy2CdS4", "space_group": "Fd-3m", "property": "band gap under pressure", "method": {"name": "r²SCAN+rVV10, from cells of slightly less and more volume with the shape and atoms relaxed, at 0 K", "program": "our DFT code", "known_error": "In our tests of r²SCAN on nine mostly stiff crystals without moments, the gap's dE/d ln V was on average 1.0 eV from the measured one and its dE/dP 7 meV per GPa, though a soft crystal's error per GPa can be many times that; none of those tests used our PAW files with 4f in the core."}, "notes": ["With 4f held in the core, the band edges are those of the other electrons, and the real crystal may have a 4f level between them.", "The remaining notes are on the crystal's structure and ground state.", "Dy is calculated as trivalent, with its 4f electrons held in the core, so their moment and levels are left out. Its PAW file is pslibrary's, regenerated with an added f projector that was set by agreement with VASP.", "The gap in r²SCAN+rVV10 is typically 20 to 30% too narrow, by our tests."], "structure": {"origin_choice": 2, "cell": {"a": 11.189}, "sites": [["Dy", "16c", 0, 0, 0], ["Cd", "8b", 0.375, 0.375, 0.375], ["S", "32e", 0.2433, 0.2433, 0.2433]], "relaxed_in": "r²SCAN+rVV10", "starting_structure": "a calculated one from the Materials Project"}, "values": {"gap_slope_with_pressure_meV_per_GPa": -15.4, "gap_slope_with_log_volume_eV": 1.11, "least_direct_gap_slope_with_log_volume_eV": 1.11, "hydrostatic_bulk_modulus_GPa": 71.7}, "ground_state": {"method": "r²SCAN+rVV10", "program": "our DFT code", "energy_above_hull_meV_per_atom": 16, "band_gap_eV": 1.47, "magnetic_order_without_4f_moments": "none"}, "notes_on_the_results": {"notes": ["With 2% less and more volume (steps of 0.02 in ln V), and the shape and atoms relaxed, the pressure changes by +1.50 and −1.37 GPa, which is a bulk modulus of 71.7 GPa.", "The r²SCAN+rVV10 gap changes by −25 meV when squeezed and by +20 meV when stretched, so dE/d ln V is 1.11 eV and dE/dP is −15.4 meV per GPa.", "The gap stays direct, so the least direct gap has nearly the same slope."]}, "run_times": {"this_property": ["Our DFT code, r²SCAN+rVV10 relaxation in a fixed cell, 3 runs (14 atoms, 5×5×5 k-mesh): from 6 s (1 step) to 14 s (3 steps) on 16 vCPUs (AMD EPYC), summing to 33 s.", "Our DFT code, r²SCAN+rVV10 single point with band energies, 3 runs (14 atoms, 3×3×3 k-mesh, bands at 8 k-points): 9 to 10 s each on 4 vCPUs (AMD EPYC), summing to 28 s.", "Together these used 11 vCPU-minutes."]}}